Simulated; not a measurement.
{"formula": "TlAgMn2Br8", "space_group": "P-3", "property": "orbital make-up of the electronic states", "method": {"name": "r²SCAN+U+rVV10 (U = 1.7 eV on Mn), with Löwdin's projections of the states", "program": "our DFT code", "known_error": "In our tests on eleven compounds of Cr to Ni, VASP's U, which acts on other orbitals than our DFT code's, gave the d states 1 to 9 points more of the valence edge, in one made the lowest empty state another band's, and moved the d states' centre up by up to 0.4 eV and the anion's p down by up to 0.6 in the five where those were compared, while another choice of orbitals often changes a share by 10 to 60% of itself."}, "notes": ["Our DFT code projects the states on free atoms' orbitals, made orthogonal by Löwdin's method, and our own script averages over energy, so counts and shares are approximate.", "A shell's centre is the mean energy of the middle 80% of its filled states, over all its element's atoms, and its marks are the means around their 10% and 90% points. Its count includes its share of the bonds, so a formally empty shell has one too.", "Energies are from the Fermi level, and states are counted down to −12 eV, or −17 for Tl 6s, Tl 6p and Br 4p. A shell may have gaps between its marks, so its centre is a mean and needn't be a level. Weight in a distant band can pull a mark far out, and the centre too.", "The U lowers the filled states of the shell that it acts on and raises the empty ones, so these figures depend on its size.", "Densities of states are of both spins, and are converged to about 5%, except beside narrow peaks and in dips. Those at the Fermi level are averaged over about 0.1 eV, so beside a steep edge they take in its tail.", "The rest of the states lies in shells that aren't named, such as most elements' outer s, or in no orbital, as between the atoms. Most metals' empty p shells aren't projected on, so their neighbours' counts and shares take in part of that weight.", "These states are calculated without spin–orbit coupling, which would split Br 4p and Tl 6p.", "The remaining notes are on the crystal's structure and ground state.", "r²SCAN+U+rVV10 can choose the wrong magnetic order, or give one to a crystal that really has none."], "caution": "The crystal's structure or ground state is in some doubt; see the notes after the results.", "values": {"filled_shells": {"Tl 6s": {"electrons_per_atom": 2.0, "centre_eV": -3.8, "lower_mark_eV": -4.6, "upper_mark_eV": -1.3}, "Tl 6p": {"electrons_per_atom": 0.7, "centre_eV": null, "lower_mark_eV": null, "upper_mark_eV": -0.9}, "Ag 4d": {"electrons_per_atom": 9.6, "centre_eV": -3.9, "lower_mark_eV": -4.9, "upper_mark_eV": -1.9}, "Mn 3d": {"electrons_per_atom": 5.2, "centre_eV": -3.31, "lower_mark_eV": -4.3, "upper_mark_eV": -1.0}, "Br 4p": {"electrons_per_atom": 5.4, "centre_eV": -1.97, "lower_mark_eV": -4.2, "upper_mark_eV": -0.5}}, "states_at_the_fermi_level_per_eV_per_atom": 0.17, "mean_states_per_eV_per_atom_in_ranges_from_the_fermi_level": {"−1.5 to 0 eV": 1.15, "−0.3 to 0 eV": 0.45, "0 to 0.3 eV": 0.23, "0 to 1.5 eV": 0.11}, "shares_at_the_fermi_level_percent": {"Br 4p": 83, "Mn 3d": 8, "Ag 4d": 8, "the rest": 1}, "states_at_the_fermi_level_per_eV_per_atom_of_its_element": {"Tl 6s": 0.002, "Tl 6p": 0.004, "Ag 4d": 0.15, "Mn 3d": 0.076, "Br 4p": 0.21}}, "structure": {"cell": {"a": 6.673, "c": 9.184}, "sites": [["Tl", "1a", 0, 0, 0], ["Ag", "1b", 0, 0, 0.5], ["Mn", "2d", "1/3", "2/3", 0.2591], ["Br", "2d", "1/3", "2/3", -0.006], ["Br", "6g", -0.0273, 0.3053, 0.3249]], "relaxed_in": "r²SCAN+U+rVV10 (U = 1.7 eV on Mn)", "starting_structure": "a calculated one from the Alexandria database"}, "ground_state": {"method": "r²SCAN+U+rVV10", "program": "our DFT code", "energy_above_hull_meV_per_atom": 122, "magnetic_order": "ferrimagnetic"}, "notes_on_the_results": {"notes": ["Part of Tl 6p lies far down, among the s bands, which pull its lower mark down to −14.4 eV, and can pull its centre too, which comes out at −3.97 eV, so neither is given as a value.", "Within 1.5 eV of the Fermi level the density of states, per eV and atom and averaged over about 0.1 eV, is highest (1.75) at −1.15 eV. It stays above half of that from −2.28 to −0.28 eV, which reaches beyond those 1.5 eV. Within 1.5 eV of the Fermi level it is lowest (0.000) at the upper end of that range.", "The remaining notes are on the crystal's structure and ground state.", "The Mn ions lie on a symmetry axis and, by a rough count from the net moment, may have their d level partly filled, and no run started from a Jahn–Teller distortion that alternates from ion to ion. So r²SCAN+U+rVV10 could have missed a gap that needs such a distortion, or an order of the orbitals or charges.", "The electrons with a U may settle in several states, and this is the lowest that a search found in this cell.", "The crystal comes out as a metal with its U, which suits insulators: a U favours moments, and an order of charges or orbitals that would open a gap can be missed.", "Spin–orbit coupling takes the ground state's density of states at the Fermi level from 0.17 to 0.21 per eV per atom."]}, "run_times": {"this_property": ["Our DFT code, r²SCAN+U+rVV10 single point with density of states (12 atoms, 144 k-points, 1,008-point k-mesh for the density of states, spin-polarised): 92 s on 16 vCPUs (Intel Xeon)."]}}